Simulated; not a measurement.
{"formula": "Y3Zr2Zn3", "space_group": "Immm", "property": "electric field gradients and quadrupole couplings", "method": {"name": "r²SCAN", "program": "dft", "known_error": "In our tests on 74 crystals, 83 quadrupole couplings of various elements lay typically 10% from the measured ones, and within 25% four times in five, though small ones can be far off."}, "notes": ["The gradients are for atoms at rest. Vzz is the tensor's principal value of largest size. A coupling is the size of eQVzz/h, for the isotope's tabulated quadrupole moment Q (Stone, IAEA, INDC(NDS)-0833, 2021). A site's number counts its element's sites in the structure's order."], "caution": "Some of these results are doubtful; see the notes after them.", "values": {"sites": {"Y1": {"Vzz_1e21_V_per_m2": 1.05, "asymmetry": 0.31}, "Y2": {"Vzz_1e21_V_per_m2": -4.24, "asymmetry": 0.97}, "Zr": {"Vzz_1e21_V_per_m2": 6.17, "asymmetry": 0.84, "isotope": "91Zr", "quadrupole_coupling_size_MHz": 26.2, "highest_NQR_line_MHz": 7.13}, "Zn1": {"Vzz_1e21_V_per_m2": 1.38, "asymmetry": 0.09, "Vzz_axis": "along a", "isotope": "67Zn", "quadrupole_coupling_size_MHz": 4.06, "highest_NQR_line_MHz": 1.22}, "Zn2": {"Vzz_1e21_V_per_m2": 0.89, "asymmetry": 0.44, "Vzz_axis": "along b", "isotope": "67Zn", "quadrupole_coupling_size_MHz": 2.62, "highest_NQR_line_MHz": 0.759}}}, "structure": {"cell": {"a": 3.46, "b": 5.033, "c": 20.882}, "sites": [["Y", "2a", 0, 0, 0], ["Y", "4j", 0.5, 0, 0.3767], ["Zr", "4i", 0, 0, 0.2315], ["Zn", "2c", 0.5, 0.5, 0], ["Zn", "4j", 0.5, 0, 0.1197]], "relaxed_in": "r²SCAN", "starting_structure": "a calculated one from the Alexandria database"}, "ground_state": {"method": "r²SCAN", "program": "dft", "energy_above_hull_meV_per_atom": 34, "magnetic_order": "none"}, "notes_on_the_results": {"notes": ["At Y1, Y2 and Zr, a coarser mesh of k-points may change the gradient by up to a quarter, or by 0.04 × 10²¹ V/m² where it is small.", "Where the asymmetry is near 1, Vzz's sign and axis say little."]}, "run_times": {"this_property": ["r²SCAN single point with electric field gradients, 2 runs (8 atoms): 14 s (1,280 k-points) and 20 s (2,304 k-points) on 16 vCPUs (AMD EPYC)."]}}